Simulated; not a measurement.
{"formula": "VO2", "space_group": "P2_1/c", "property": "orbital make-up of the electronic states", "method": {"name": "r²SCAN+U (U = 1 eV on V), with Löwdin's projections of the states", "program": "our DFT code", "known_error": "In our tests on eleven compounds of Cr to Ni, VASP's U, which acts on other orbitals than our DFT code's, gave the d states 1 to 9 points more of the valence edge, in one made the lowest empty state another band's, and moved the d states' centre up by up to 0.4 eV and the anion's p down by up to 0.6 in the five where those were compared, while another choice of orbitals often changes a share by 10 to 60% of itself."}, "notes": ["Our DFT code projects the states on free atoms' orbitals, made orthogonal by Löwdin's method, and our own script averages over energy, so counts and shares are approximate.", "A shell's centre is the mean energy of the middle 80% of its filled states, over all its element's atoms, and its marks are the means around their 10% and 90% points. Its count includes its share of the bonds, so a formally empty shell has one too.", "What a shell has below the lowest energy that is counted, as in the 2s bands of N, O and F, is left out, so its count can be short.", "Energies are from the valence-band top, and states are counted down to −12 eV. A shell may have gaps between its marks, so its centre is a mean and needn't be a level. Weight in a distant band can pull a mark far out, and the centre too.", "The U lowers the filled states of the shell that it acts on and raises the empty ones, so these figures depend on its size.", "The shares of the highest filled and the lowest empty state are means over any states that are degenerate with them. Those within 0.3 eV can differ, since a flatter band nearby can outweigh that state.", "The rest of the states lies in shells that aren't named, such as most elements' outer s, or in no orbital, as between the atoms. Most metals' empty p shells aren't projected on, so their neighbours' counts and shares take in part of that weight.", "The remaining notes are on the crystal's structure and ground state.", "A crystal with this formula and space group has been made, but this one began from another, predicted structure, and needn't have the same arrangement of atoms.", "r²SCAN+U can choose the wrong magnetic order, or give one to a crystal that really has none.", "A U can give moments to a compound with one d electron that really has none, as it does the metal SrVO₃, and VO₂, whose ions really pair."], "caution": "The crystal's structure or ground state is in some doubt; see the notes after the results.", "structure": {"cell": {"a": 5.386, "b": 5.062, "c": 9.061, "beta": 90.24}, "sites": [["V", "4e", 0.0936, 0.1467, 0.1247], ["V", "4e", 0.394, 0.6305, 0.1325], ["O", "4e", 0.1115, 0.0384, 0.7302], ["O", "4e", 0.1457, 0.6876, 0.5033], ["O", "4e", 0.3475, 0.1701, 0.5133], ["O", "4e", 0.389, 0.546, 0.7246]], "relaxed_in": "r²SCAN+U (U = 1 eV on V)", "starting_structure": "a calculated one from the Materials Project"}, "values": {"filled_shells": {"V 3d": {"electrons_per_atom": 2.9, "centre_eV": -4.02, "lower_mark_eV": -6.6, "upper_mark_eV": -0.6}, "O 2p": {"electrons_per_atom": 4.9, "centre_eV": -4.43, "lower_mark_eV": -6.5, "upper_mark_eV": -2.5}}, "shares_within_0.3_eV_of_the_valence_band_top_percent": {"V 3d": 74, "O 2p": 23, "the rest": 2}, "shares_within_0.3_eV_of_the_conduction_band_bottom_percent": {"V 3d": 83, "O 2p": 15, "the rest": 2}, "shares_of_the_highest_filled_state_percent": {"V 3d": 69, "O 2p": 29, "the rest": 2}, "shares_of_the_lowest_empty_state_percent": {"V 3d": 85, "O 2p": 13, "the rest": 2}, "other_spins_edge_below_the_valence_band_top_eV": 1.95, "other_spins_edge_above_the_conduction_band_bottom_eV": 1.05, "top_and_bottom_have_opposite_spins": false}, "ground_state": {"method": "r²SCAN+U", "program": "our DFT code", "energy_above_hull_meV_per_atom": 25, "magnetic_order": "ferromagnetic"}, "notes_on_the_results": {"notes": ["The remaining notes are on the crystal's structure and ground state.", "The crystal lies 25 meV per atom above another structure of this formula, one from our own calculations in space group P2_1/c too but with its atoms arranged differently.", "Another structure of this formula, a measured one (COD 3000344) in space group P2_1/c too but with its atoms arranged differently, lies 16 meV per atom below the crystal.", "The electrons with a U may settle in several states, and this is the lowest that a search found in this cell."]}, "run_times": {"this_property": ["Our DFT code, r²SCAN+U single point with density of states (24 atoms, 144 k-points, 726-point k-mesh for the density of states, spin-polarised): 1.8 min on 16 vCPUs (AMD EPYC)."]}}